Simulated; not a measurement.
{"formula": "C14H9CuN6S", "space_group": "P-1", "property": "effective masses", "method": {"name": "r²SCAN+rVV10 without spin–orbit coupling or phonons, as the bare bands' conductivity masses, averaged over each edge's carriers at 300 K", "program": "The DFT code and BoltzTraP2 26.3.1"}, "notes": ["A carrier's mass is the harmonic mean over directions.", "The distance to the next band is the least at one k-point, among the states within 0.1 eV of the edge.", "Values are capped at 50 mₑ. A heavier mass is only rough, and the interpolation's noise can make it far too light.", "Coordinates of k are in the reciprocal axes of the conventional cell.", "The remaining notes are on the crystal's structure and ground state.", "r²SCAN+rVV10 puts Cu's and Ag's filled d levels too high, so such a compound's gap is typically 0.6 to 1.1 eV too narrow, and can close."], "caution": "Some of these results are doubtful; see the notes after them.", "values": {"electron_mass_mₑ": 3.0, "electron_masses_by_direction_mₑ": {"at 17° from the normal to the ac plane": 1.7, "at 17° from a": 2.4, "normal to the ab plane": "over 50"}, "electron_density_of_states_mass_mₑ": 3.3, "effective_density_of_conduction_states_at_300_K_per_cm3": 1.5e+20, "conduction_bottom_at": "zone-boundary point k = (0.5, 0, 0.5)", "distance_to_the_next_conduction_band_eV": 0.04, "hole_mass_mₑ": 4.5, "hole_masses_by_direction_mₑ": {"at 4° from a": 1.7, "at 7° from the normal to the ac plane": 12, "normal to the ab plane": "over 50"}, "hole_density_of_states_mass_mₑ": 4.8, "effective_density_of_valence_states_at_300_K_per_cm3": 2.7e+20, "valence_top_at": "zone-boundary point k = (0.5, 0, 0)", "distance_to_the_next_valence_band_eV": 0.3}, "structure": {"cell": {"a": 5.629, "b": 8.407, "c": 13.746, "alpha": 84.65, "beta": 83.71, "gamma": 85.66}, "sites": [["Cu", "2i", 0.1018, 0.3456, 0.004], ["C", "2i", 0.0156, 0.9584, 0.8866], ["C", "2i", 0.1266, 0.8248, 0.3718], ["C", "2i", 0.1541, 0.0654, 0.8275], ["C", "2i", 0.1747, 0.7465, 0.6334], ["C", "2i", 0.2523, 0.5875, 0.6543], ["C", "2i", 0.3094, 0.7546, 0.8671], ["C", "2i", 0.3665, 0.35, 0.4299], ["C", "2i", 0.3806, 0.0134, 0.7863], ["C", "2i", 0.389, 0.6201, 0.0843], ["C", "2i", 0.4192, 0.6291, 0.3552], ["C", "2i", 0.4601, 0.8544, 0.8082], ["C", "2i", 0.4614, 0.1938, 0.4468], ["C", "2i", 0.4717, 0.8762, 0.2798], ["C", "2i", 0.4879, 0.5379, 0.6229], ["N", "2i", 0.0896, 0.8041, 0.9065], ["N", "2i", 0.1956, 0.6718, 0.3925], ["N", "2i", 0.2545, 0.9324, 0.3163], ["N", "2i", 0.3135, 0.8554, 0.5842], ["N", "2i", 0.4225, 0.3338, 0.9449], ["N", "2i", 0.4363, 0.273, 0.701], ["H", "2i", -0.0063, 0.7902, 0.6582], ["H", "2i", 0.051, 0.1329, 0.5981], ["H", "2i", 0.0867, 0.1881, 0.8129], ["H", "2i", 0.1621, 1.0046, 0.081], ["H", "2i", 0.1327, 0.5034, 0.6939], ["H", "2i", 0.1842, 0.3848, 0.4578], ["H", "2i", 0.3632, 0.6296, 0.8835], ["H", "2i", 0.353, 0.1029, 0.487], ["H", "2i", 0.3656, 0.1923, 0.2218], ["S", "2i", 0.1277, 0.5497, 0.1227]], "relaxed_in": "r²SCAN+rVV10", "starting_structure": "a measured one from the Crystallography Open Database"}, "ground_state": {"method": "r²SCAN+rVV10", "program": "dft", "energy_above_hull_meV_per_atom": 238, "magnetic_order": "none"}, "notes_on_the_results": {"notes": ["Electrons, whose edge lies at the zone-boundary point k = (0.5, 0, 0.5): 1.71 mₑ at 17° from the normal to the ac plane, 2.36 at 17° from a and 120 normal to the ab plane, with a harmonic mean of 2.95. Their density-of-states mass, with all bands and valleys, is 3.30 mₑ. At the edge's own wavevector, the next band lies 0.09 eV higher. Among the states within 0.1 eV of the edge, that vertical distance falls to about 0.04 eV.", "The valence band comes within 0.02 eV of its top at the zone-boundary point k = (0.5, 0, 0.5) too.", "Holes, whose edge lies at the zone-boundary point k = (0.5, 0, 0): 1.71 mₑ at 4° from a, 11.5 at 7° from the normal to the ac plane and over 100000 normal to the ab plane, with a harmonic mean of 4.48. Their band comes within 0.02 eV of that edge at the zone-boundary point k = (0.5, 0, 0.5), where the gap counts as direct. Their density-of-states mass, with all bands and valleys, is 4.84 mₑ. At the edge's own wavevector, the next band lies 0.38 eV lower. Among the states within 0.1 eV of the edge, that vertical distance falls to about 0.30 eV.", "The gap of these bands, 0.68 eV, is well under HSE06's with spin–orbit coupling, 1.62, so their edges may be other states than the real ones, or have other shapes."], "on_the_method": {"known_error": "We have no test on bands as narrow as its holes', whose masses depend strongly on the functional, and whose real carriers often hop as small polarons."}}, "run_times": {"this_property": ["r²SCAN+rVV10 single point with band energies, 4 runs (62 atoms, 40 k-points): from 28 s (bands at 50 k-points) to 72 s (bands at 320 k-points) on 16 vCPUs (AMD EPYC), summing to 3.7 min.", "BoltzTraP2, band interpolation and Boltzmann transport (62 atoms, 6 bands, 283 irreducible k-points): 3 s on 4 vCPUs (AMD EPYC).", "Together these used 59 vCPU-minutes."]}}